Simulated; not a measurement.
{"defect": "a dangling bond on Ge, backed by three Ge", "passivant": "As in place of the Ge", "place": "1.4 Å into the Ge from interface 2, Ge(001) under GeO₂", "stack": "GeO₂ on Ge(001)", "series": ["one dangling bond's passivants (at H102, a dangling bond on Ge, backed by three Ge) in a stack of GeO₂ on Ge(001), by the passivant", "As in place of the Ge on the dangling bonds in a stack of GeO₂ on Ge(001)"], "model": "The clean cell has 193 atoms and is 11.4 × 11.4 Å in the plane. It repeats 18 Å of Ge and 11 Å of amorphous GeO₂, with no vacuum. In the plane the Ge has r²SCAN's lattice constant (a = 5.677 Å). The film is one small, fully bonded network of about 3.6 g/cm³, which stands in for the glass. The channel's atoms with one, two and three bonds to O number 4, 4 and 0 at interface 1, and 1, 4 and 3 at interface 2. The cell is one of 48 networks that were annealed by switching bonds under a model of springs, with six H atoms on chosen sorts of site. The learned potential PET-MAD relaxed the lowest, and r²SCAN chose among eight for a low energy, a clean gap, a small field in the channel and a usual density. The cell was aged until 47 anneals and pushes with PET-MAD proposed nothing that r²SCAN put 0.01 eV lower. r²SCAN then relaxed its atoms and its period. A real interface has many local structures, and this is only one.", "method": "Plane-wave PAW DFT in our DFT code, with waves that fade out about a cutoff of 510 eV and end at 561, the one k-point (¼, ¼, ¼) and 0.01 eV of Gaussian smearing. The meta-GGA r²SCAN and the screened hybrid HSE06 each relaxed all the atoms, at a fixed lattice. The learned potential PET-MAD, which knows no charge, relaxed 11 starts of the bare defect and 16 with the passivant, and proposed their forms. Rough neutral single points, and then the relaxed states' orbitals, suggested which charges could be stable with the Fermi level between about -1.6 and 2.0 eV on HSE06's scale below. No charge past ±4 was tried, nor past ±2 in a cell that differs from the clean one only by an O atom or an added H. r²SCAN relaxed the likeliest forms, and any that were built by rule, with the charge +1, 0 or −1 when bare and 0, −1 or −2 with the passivant. HSE06 relaxed the lowest of them, and further starts. Each charge's lowest state was then solved again with a free spin and a search for lower electronic states. A charge counts only if it stays at the defect, and its periodic images are removed by this study's own solution of Komsa and Pasquarello's model for layered dielectrics. The single points are only of the charges that HSE06 holds. So small a cell can't show a shallow level. A layer's band edges are calculated apart, in the same functional on a k-mesh, and lined up by the potential at its inner atoms. They are the bulk material's, and lack a thin layer's confinement, though a monolayer's are those of the lone sheet. A crystal's have r²SCAN's shift from spin–orbit coupling, which nothing else has, and a glass's lie in the tails of its bands. No energy has vibrations or temperature.", "known_errors": "Against 10 measured activation energies of H₂'s reaction with dangling bonds and of the H's loss, with zero-point terms, HSE06 was 0.35 eV off on average (16% of their size). That missed our marks, but beat predicting no change between like cases. The others' mean misses were: HISS 0.36 eV (17%), r²SCAN 0.39 eV (18%). At the Si and Ge of a channel, its barriers counted from H₂ in the gas were on average 0.33 eV too low (21%), and its energies to free an H atom 0.48 eV too high (18%). Some of the measured barriers count from H₂ dissolved in the oxide, which could move that first error by 0.1 eV (6%) either way. Those are all in Si, SiGe, SiC or SiO₂, and no other material's, passivant's or step's energy was checked. r²SCAN's anharmonic X–H stretches were on average 2.6% from 12 measured ones, some of them on free surfaces. That failed our check, as it did no better between like cases than predicting no change. Against 10 measured levels of dangling bonds at Si and SiC under SiO₂, HSE06 was 0.58 eV off on average (28% of the gap). That failed our check, as it did no better between like cases than predicting no change. On Si its +1/0 levels were on average 0.31 eV too low (28%), and its 0/−1 levels 0.13 eV too high (12%). On SiC those of a C adatom over a second-layer C, which may not be the measured centre, were 2.01 eV too high (62%). Against 46 measured levels of main-group defects in bulk crystals, placed in the middle of such stacks' channels, HSE06 gave a value for 43, and was 0.13 eV off on average (7% of the gap). That missed our marks, but beat predicting no change between like cases. Against 24 measured levels of transition metals placed likewise, HSE06 was 0.18 eV off on average (13% of the gap). That passed our check. Against 9 measured levels in insulators, which are less surely assigned, HSE06 gave a value for 7, and was 0.54 eV off on average (8% of the insulator's calculated gap), mostly too low. That missed our marks, but beat predicting no change between like cases. Against 36 measured valence offsets at insulators, HSE06 was 0.73 eV off on average (36% of their size), mostly too low. That missed our marks, but beat predicting no change between like cases. HSE06's isotropic hyperfine couplings were a median of 22% from 9 measured ones. That missed our marks, but beat predicting no change between like cases. This stack's HSE06 barrier for holes from Ge into amorphous GeO₂, as a mean over its interfaces, is 0.64 eV (16%) under the median of 3 laboratories' measurements, which span 0.9 eV. A 4×4 k-mesh moved r²SCAN's formation energies of seven defects by up to 0.03 eV (about 1%) in a stack on Si that is 12 Å wide, and a Si vacancy's by 0.18 eV (about 5%) in one of 11 Å. The search for forms had one round unless the method says two, and it can miss a lower one, above all in a glass. After one round, a harder search put some charge over 0.1 eV lower in r²SCAN in 18 of 70 random defects, by 0.55 eV on average (19% of those formation energies) and up to 1.3. After two, a third round did so in 8 of 50 others, by 0.47 eV on average (23% of those formation energies) and up to 1.0. A state with fewer than two unpaired electrons had our DFT code's light search for lower electronic states, and its standard one lowered none of 180 such states. In 139 defects, VASP's r²SCAN levels on the same structures differed by 0.02 eV on average (0.8% of the first layer's HSE06 gap). In 73 cases drawn at random, a wider search from another seed found a passivated form over 0.1 eV lower in r²SCAN for 21, by up to 3.44 eV (74% of its binding energy). In 69 cases, VASP's r²SCAN binding energy on the same structures differed by 0.03 eV on average (0.5%).", "notes": ["Bare: At a level outside the gap of Ge, one of the two charges would in time give its carrier to those bands. It stays at the defect here, since this thin cell's gap is wider or its own atoms hold it.", "With the passivant: Other charges were tried only in r²SCAN, which gave none that HSE06 took up. This cell can't show a shallow level."], "conventions": "Edges, levels and orbitals count from each functional's own valence edge of Ge, where that layer comes nearest to the bare defect. A built-in field makes that edge vary with depth, which moves any energy that changes the charge. A binding energy is what it takes to remove the passivant, and a reaction energy is negative where passivation gives energy off. A solid element has its r²SCAN structure, with rVV10 for As, a dense k-mesh, and no spin unless it's Cr, Mn, Fe, Co or Ni. An energy at an edge or at mid-gap has the Fermi level there in Ge, and each defect in its lowest held charge. Atoms keep their numbers in the clean stack, added ones follow those, and z runs across the layers. Each near atom is at its periodic image nearest the defect, so a bond may cross the cell's edge. An IAO charge is an atom's charge in our DFT code's intrinsic atomic orbitals.", "band_edges_eV": {"HSE06": {"Ge": {"valence": 0.0, "conduction": 0.67}, "amorphous GeO₂": {"valence": -3.17, "conduction": 2.01}}, "HISS": {"Ge": {"valence": 0.0, "conduction": 0.93}, "amorphous GeO₂": {"valence": -3.66, "conduction": 2.62}}, "TASK": {"Ge": {"valence": 0.0, "conduction": 0.73}, "amorphous GeO₂": {"valence": -2.78, "conduction": 2.45}}, "r²SCAN": {"Ge": {"valence": 0.0, "conduction": 0.26}, "amorphous GeO₂": {"valence": -2.48, "conduction": 1.46}}, "G₀W₀ from HSE06, in the bulk crystal, on HSE06's scale, with no like correction to the defect's levels": {"known_error": "G₀W₀'s edges aren't shown to be better than the hybrids'.", "Ge": {"valence": -0.51, "conduction": 0.27}}}, "reaction_energy_at_mid-gap_eV": {"exchanging atoms with grey As and Ge": {"HSE06": -0.64, "HISS": -0.81, "r²SCAN": -0.61}}, "effect on the gap of Ge": {"bare, it has a deep level in the gap; with the passivant, it is neutral across the gap": ["HSE06", "HISS"], "bare, it has the charge −1 across the gap, as a fixed charge or an ionised acceptor; with the passivant, it is neutral across the gap": ["r²SCAN"]}, "lowest_held_charges_as_the_Fermi_level_rises_through_that_gap": {"bare": {"HSE06": ["0", "−1"], "HISS": ["0", "−1"], "TASK": ["0", "−1"], "r²SCAN": ["−1"]}, "passivated": {"HSE06": ["0"], "HISS": ["0"], "r²SCAN": ["0"]}}, "charge_transition_levels_eV": {"bare": {"+1/0": {"HSE06": -0.31, "HISS": -0.3, "TASK": -0.68, "r²SCAN": -0.46}, "0/−1": {"HSE06": 0.12, "HISS": 0.36, "TASK": 0.06, "r²SCAN": -0.07}}, "passivated": "No deep level was found."}, "agreement_of_the_functionals": {"all_give_the_reaction_with_the_elements_one_sign": true, "all_give_one_effect_on_the_gap": false}, "bare_at_mid-gap_in_HSE06": [{"charge": "−1", "net_spin_moment_mu_B": 0, "atoms": [{"atom": "Ge4", "bonds_angstrom": {"Ge15": 2.531, "Ge10": 2.557, "Ge3": 2.623}, "bond_angles_degrees": [92.8, 101.0, 101.4], "iao_charge": -0.02, "iao_charge_in_the_clean_stack": 0.12}], "largest_move_of_a_host_atom_angstrom": {"within 5 Å": 0.46, "beyond": 0.07}, "localised_orbitals": [{"eV": -0.22, "spin": "both", "filling": 1.0, "share_on_the_near_atoms": 0.64, "largest_shares": {"Ge4": 0.28, "Ge15": 0.07, "Ge3": 0.07, "Ge10": 0.05}}], "included_correction_for_periodic_images_eV": 0.04}], "passivated_in_HSE06": [{"charge": "0", "net_spin_moment_mu_B": 0, "atoms": [{"atom": "As194", "bonds_angstrom": {"Ge15": 2.494, "Ge10": 2.519, "Ge3": 2.576}, "bond_angles_degrees": [97.4, 104.2, 104.3], "iao_charge": 0.01}], "new_bonds_angstrom": {"Ge3–As194": 2.58, "Ge10–As194": 2.52, "Ge15–As194": 2.49}, "largest_move_of_a_host_atom_angstrom": {"within 5 Å": 0.09, "beyond": 0.05}, "included_correction_for_periodic_images_eV": 0.0, "near_atoms_angstrom": {"As194": [0.0, 0.0, 0.0], "Ge15": [1.72, -0.88, 1.57], "Ge10": [-0.88, 1.84, 1.48], "Ge3": [-1.86, -1.79, 0.03], "O171": [-0.24, 1.82, -2.39], "O154": [1.85, 2.62, -0.7], "Ge123": [1.49, 1.98, -2.27], "O162": [2.45, 0.5, -2.31], "Ge19": [-2.44, 0.58, 2.9], "Ge20": [0.43, -2.36, 3.0], "O173": [1.96, -2.33, -2.58], "Ge12": [-1.0, -3.63, 1.47], "Ge11": [-3.74, -0.88, 1.38], "Ge7": [3.47, -2.14, 0.39], "Ge120": [-1.76, 2.6, -2.75], "Ge1": [-1.96, 3.68, 0.21], "Ge128": [-2.66, -2.25, -2.41]}}], "charges_tried_and_not_held_with_the_passivant": {"r²SCAN": {"−1": "an electron lay in the stack's own empty states, wholly or in part", "−2": "an electron lay in the stack's own empty states, wholly or in part"}}, "run_times": ["r²SCAN relaxation in our DFT code, 10 runs (192 to 193 atoms): 119 to 447 s each on 16 vCPUs (AMD EPYC, Intel Xeon).", "search of the defect's forms with the learned potential PET-MAD, 2 runs (192 atoms): 124 to 205 s each on 16 vCPUs (AMD EPYC).", "r²SCAN single point with a search for lower states in our DFT code, 4 runs (192 to 193 atoms): 159 to 377 s each on 16 vCPUs (AMD EPYC, Intel Xeon).", "r²SCAN rough single points on the proposed forms in our DFT code, 3 runs (192 atoms): 76 to 196 s each on 16 vCPUs (AMD EPYC, AMD EPYC 9755).", "HSE06 relaxation in our DFT code (193 atoms): 317 s on 32 vCPUs (AMD EPYC).", "HSE06 single point with a search for lower states in our DFT code, 4 runs (192 to 193 atoms): 43 to 49 s each on one H200.", "HSE06 relaxation in our DFT code, 3 runs (192 atoms): 15 to 25 s each on one H200.", "HISS single point with a search for lower states in our DFT code, 4 runs (192 to 193 atoms): 60 to 92 s each on one H200.", "TASK single point with a search for lower states in our DFT code, 4 runs (192 to 193 atoms): 150 to 349 s each on 16 vCPUs (AMD EPYC, Intel Xeon).", "r²SCAN relaxation in our DFT code, 5 runs (192 atoms): 13 to 21 s each on one H100.", "r²SCAN single point with a search for lower states in our DFT code (192 atoms): 14 s on one H100.", "HSE06 relaxation in our DFT code (192 atoms): 19 s on one H100.", "HSE06 single point with a search for lower states in our DFT code (192 atoms): 53 s on one H100.", "HISS single point with a search for lower states in our DFT code (192 atoms): 64 s on one H100."]}